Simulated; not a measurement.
{"formula": "Cu14ZnAl", "space_group": "Amm2", "property": "orbital make-up of the electronic states", "method": {"name": "r²SCAN, with Löwdin's projections of the states", "program": "our DFT code", "known_error": "In our tests on 61 crystals, our DFT code and VASP agreed within 0.05 eV on a centre and 1 point on a share nine times in ten, but another choice of orbitals often changes a share by 10 to 60% of itself, and typically moves a centre by 0.1 eV, or by 0.3 for an early metal's d and 0.7 for a metal's p."}, "notes": ["Our DFT code projects the states on free atoms' orbitals, made orthogonal by Löwdin's method, and our own script averages over energy, so counts and shares are approximate.", "A shell's centre is the mean energy of the middle 80% of its filled states, over all its element's atoms, and its marks are the means around their 10% and 90% points. Its count includes its share of the bonds, so a formally empty shell has one too.", "In our tests against measurement (in arXiv:1505.05245 and arXiv:2007.11150), r²SCAN put the d states of Zn and Cd 1.6 to 3.2 eV too high.", "Energies are from the Fermi level, and states are counted down to −12 eV, or −17 for Zn 3d and Al 3p. A shell may have gaps between its marks, so its centre is a mean and needn't be a level. Weight in a distant band can pull a mark far out, and the centre too.", "Densities of states are of both spins, and are converged to about 5%, except beside narrow peaks and in dips. Those at the Fermi level are averaged over about 0.1 eV, so beside a steep edge they take in its tail."], "caution": "Some of these results are doubtful; see the notes after them.", "structure": {"cell": {"a": 8.316, "b": 5.158, "c": 8.756}, "sites": [["Cu", "2a", 0, 0, 0], ["Cu", "2a", 0, 0, 0.5002], ["Cu", "4c", 0.2475, 0, 0.1696], ["Cu", "4c", 0.248, 0, 0.6701], ["Cu", "4d", 0, 0.25, 0.7502], ["Cu", "4e", 0.5, 0.2497, 0.5911], ["Cu", "8f", 0.2472, 0.2497, 0.9206], ["Zn", "2b", 0.5, 0, 0.342], ["Al", "2b", 0.5, 0, 0.8415]], "relaxed_in": "r²SCAN", "starting_structure": "a calculated one from the Alexandria database"}, "values": {"filled_shells": {"Cu 3d": {"electrons_per_atom": 9.8, "centre_eV": -3.13, "lower_mark_eV": -4.6, "upper_mark_eV": -1.9}, "Zn 3d": {"electrons_per_atom": 10.0, "centre_eV": -7.93, "lower_mark_eV": -8.1, "upper_mark_eV": -7.2}, "Al 3p": {"electrons_per_atom": 3.0, "centre_eV": -4.23, "lower_mark_eV": -7.8, "upper_mark_eV": -0.6}}, "states_at_the_fermi_level_per_eV_per_atom": 0.31, "mean_states_per_eV_per_atom_in_ranges_from_the_fermi_level": {"−1.5 to 0 eV": 0.36, "−0.3 to 0 eV": 0.3, "0 to 0.3 eV": 0.3, "0 to 1.5 eV": 0.26}, "shares_at_the_fermi_level_percent": {"Cu 3d": 29, "Al 3p": 10, "the rest": 61}, "states_at_the_fermi_level_per_eV_per_atom_of_its_element": {"Cu 3d": 0.1, "Zn 3d": 0.01, "Al 3p": 0.49}}, "ground_state": {"method": "r²SCAN", "program": "our DFT code", "energy_above_hull_meV_per_atom": 24, "magnetic_order": "none"}, "notes_on_the_results": {"notes": ["Within 1.5 eV of the Fermi level the density of states, per eV and atom and averaged over about 0.1 eV, is highest (0.50) at the lower end of that range. Within 1.5 eV of the Fermi level it is lowest (0.23) at +1.20 eV.", "The rest of the states lies in shells that aren't named, such as most elements' outer s, or in no orbital, as between the atoms. At the Fermi level it is so large that the named shells are a poor description. Most metals' empty p shells aren't projected on, so their neighbours' counts and shares take in part of that weight."]}, "run_times": {"this_property": ["Our DFT code, r²SCAN single point with density of states (16 atoms, 320 k-points, 1,800-point k-mesh for the density of states): 4.2 min on 16 vCPUs (Intel Xeon)."]}}